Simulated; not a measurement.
{"formula": "TlAg3MnSe4", "space_group": "P-43m", "property": "electric field gradients and quadrupole couplings", "method": {"name": "r²SCAN+rVV10", "program": "dft", "known_error": "In our tests on 74 crystals, none a known magnet or with a U, 83 quadrupole couplings lay typically 10% from the measured ones, but small ones can be far off, and in four salts with nearly degenerate d orbitals Fe's Mössbauer splittings were mostly 1.6 to 3 times too large."}, "notes": ["The gradients are for atoms at rest. Vzz is the tensor's principal value of largest size.", "Spin–orbit coupling is left out, which can move the gradients at and beside Tl. In our tests it moved some heavy elements' by next to nothing, and Bi's in Bi₂Se₃ by over half.", "The gradients are those of the magnetic state, whose order, uneven filling of the orbitals or slight distortion can give a site a gradient or an asymmetry that the structure's symmetry forbids. Where it makes a site's atoms differ, the largest is given.", "The remaining notes are on the crystal's structure and ground state.", "r²SCAN+rVV10 can give a metal moments that are too large, or that the real one lacks, and can choose the wrong order."], "caution": "Some of these results are doubtful; see the notes after them.", "values": {"sites": {"Tl": {"Vzz_1e21_V_per_m2": 0.0}, "Ag": {"Vzz_1e21_V_per_m2": -2.22, "asymmetry": 0.0, "Vzz_axis": "along ⟨100⟩"}, "Mn": {"Vzz_1e21_V_per_m2": 0.0}, "Se": {"Vzz_1e21_V_per_m2": 7.2, "asymmetry": 0.0}}}, "structure": {"cell": {"a": 6.243}, "sites": [["Tl", "1a", 0, 0, 0], ["Ag", "3c", 0, 0.5, 0.5], ["Mn", "1b", 0.5, 0.5, 0.5], ["Se", "4e", 0.2737, 0.2737, 0.2737]], "relaxed_in": "r²SCAN+rVV10", "starting_structure": "a calculated one from the Open Quantum Materials Database"}, "ground_state": {"method": "r²SCAN+rVV10", "program": "dft", "energy_above_hull_meV_per_atom": 126, "magnetic_order": "ferromagnetic"}, "notes_on_the_results": {"notes": ["Among the atoms of Ag, Vzz lies along 3 different directions.", "By Löwdin's projections, Ag's d orbitals hold 9.83 electrons, and dxy + dx²−y² − (dxz + dyz)/2 − dz² is +0.02, with z along the axis of Vzz. These counts move charge from anions to cations, so they compare only between sites with like neighbours, and to about 0.03 electron. A positive imbalance makes Vzz more positive, but uneven p orbitals, which aren't counted, often outweigh it.", "At Se, a coarser mesh of k-points may change the gradient by up to a quarter, or by 0.04 × 10²¹ V/m² where it is small.", "The remaining notes are on the crystal's structure and ground state.", "The Mn ions lie on a symmetry axis and, by a rough count from the net moment, may have their d level partly filled. Uniform strains that split it led to no clearly lower state, but no run started from a Jahn–Teller distortion that alternates from ion to ion. So r²SCAN+rVV10 could have missed a gap that needs such a distortion, or an order of the orbitals or charges."]}, "run_times": {"this_property": ["r²SCAN+rVV10 single point with electric field gradients, 2 runs (9 atoms, spin-polarised): 43 s (864 k-points) and 59 s (13×13×13 k-mesh) on 16 vCPUs.", "r²SCAN+rVV10 single point (9 atoms, 500 k-points, spin-polarised): 39 s on 16 vCPUs (Intel Xeon).", "Together these used 38 vCPU-minutes."]}}